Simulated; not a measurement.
{"formula": "ZnTe6O13", "space_group": "R-3", "property": "electronic permittivity and Born charges", "method": {"name": "HSE06 perturbation theory, with the ions held, on the structure from r²SCAN", "program": "dft", "known_error": "In our tests of HSE06 on 19 crystals without moments, the electronic permittivity was typically 2% from the measured one, and at worst 35% too low."}, "notes": ["The indices and the reflectance, at normal incidence, hold well below the gap and above the vibrations, and the polarisability is by Clausius and Mossotti's relation. A single permittivity is a mean over directions, and the single index and the reflectance follow from the mean electronic permittivity. The principal indices are listed lowest first, and the birefringence is their spread.", "Tensors have x along a and y in the plane of a and b, and a Born tensor is that of the atom at its site's listed position, with a row for each direction of the field. An element's sites are numbered in the structure's order.", "The structure's stability wasn't tested in HSE06.", "The values leave out spin–orbit coupling.", "The remaining notes are on the crystal's structure and ground state.", "The gap in r²SCAN is typically 20 to 30% too narrow, by our tests."], "structure": {"cell": {"a": 10.197, "c": 19.157}, "sites": [["Zn", "6c", 0, 0, 0.2419], ["Te", "18f", 0.0624, 0.2329, 0.9088], ["Te", "18f", 0.0826, 0.2377, 0.4041], ["O", "6c", 0, 0, 0.4124], ["O", "18f", -0.0009, 0.7478, 0.4476], ["O", "18f", 0.0521, 0.1946, 0.813], ["O", "18f", 0.0548, 0.183, 0.0704], ["O", "18f", 0.0894, 0.8854, 0.3072]], "relaxed_in": "r²SCAN", "starting_structure": "a measured one from the Crystallography Open Database"}, "values": {"electronic_permittivity": 4.63, "refractive_index": 2.15, "principal_refractive_indices": [2.07, 2.192, 2.192], "birefringence": 0.122, "reflectance_below_the_gap": 0.134, "electronic_polarisability_Å3_per_formula_unit": 37.6, "electronic_permittivity_tensor": [[4.8, 0, 0], [0, 4.8, 0], [0, 0, 4.28]], "born_charges_e": [{"site": "Zn", "mean": 2.74, "tensor": [[2.76, -0.01, 0], [0.01, 2.76, 0], [0, 0, 2.71]]}, {"site": "Te1", "mean": 4.67, "tensor": [[5.71, -0.81, 0.36], [-0.92, 4.85, -1.97], [-0.51, -0.69, 3.46]]}, {"site": "Te2", "mean": 4.44, "tensor": [[3.44, -0.02, 0.64], [0.01, 5.54, -0.84], [0.07, -0.32, 4.35]]}, {"site": "O1", "mean": -2.88, "tensor": [[-3.87, -0.92, 0], [0.92, -3.87, 0], [0, 0, -0.91]]}, {"site": "O2", "mean": -2.4, "tensor": [[-1.4, -0.44, 0.24], [-0.17, -4.2, 0.11], [0.5, 1.03, -1.58]]}, {"site": "O3", "mean": -2.1, "tensor": [[-1.48, -0.16, 0.19], [-0.26, -2.11, 0.85], [0.13, -0.14, -2.71]]}, {"site": "O4", "mean": -2.45, "tensor": [[-4.36, -0.67, -0.05], [-0.92, -1.62, 0.09], [-0.4, 0.27, -1.36]]}, {"site": "O5", "mean": -2.13, "tensor": [[-2.13, 0.99, 0.71], [0.52, -1.51, -0.12], [-0.1, -0.59, -2.76]]}]}, "ground_state": {"method": "r²SCAN", "program": "dft", "energy_above_hull_meV_per_atom": 8, "magnetic_order": "none"}, "run_times": {"this_property": ["HSE06 single point (40 atoms, 9 k-points): 23 s on 16 vCPUs (AMD EPYC).", "HSE06 DFPT permittivity and Born charges with their ground state (40 atoms, 9 k-points, further k-points of its own for the field's response): 99 s on 32 vCPUs (AMD EPYC).", "Together these used 59 vCPU-minutes."]}}